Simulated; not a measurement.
{"formula": "Ca2NiGa", "space_group": "R3m", "property": "electric field gradients and quadrupole couplings", "method": {"name": "r²SCAN+rVV10", "program": "our DFT code", "known_error": "In our tests on 74 crystals, 83 quadrupole couplings of various elements lay typically 10% from the measured ones, and within 25% four times in five, though small ones can be far off."}, "notes": ["The gradients are for atoms at rest. Vzz is the tensor's principal value of largest size. A coupling is the size of eQVzz/h, for the isotope's tabulated quadrupole moment Q (Stone, IAEA, INDC(NDS)-0833, 2021). A site's number counts its element's sites in the structure's order.", "The gradient at Ni is less sure than the known error says. In our repeats of gradients over 0.3 × 10²¹ V/m² that passed our other checks, our DFT code's and VASP's sizes differed by over a quarter at 17 of 48 sites of Ni and 12 of 44 of Ir, against 4% of all others."], "caution": "Some of these results are doubtful; see the notes after them.", "values": {"sites": {"Ca1": {"Vzz_1e21_V_per_m2": 0.16, "asymmetry": 0.0, "isotope": "43Ca", "quadrupole_coupling_size_MHz": 0.157, "highest_NQR_line_MHz": 0.034}, "Ca2": {"Vzz_1e21_V_per_m2": 0.22, "asymmetry": 0.0, "isotope": "43Ca", "quadrupole_coupling_size_MHz": 0.22, "highest_NQR_line_MHz": 0.047}, "Ni": {"Vzz_1e21_V_per_m2": 2.83, "asymmetry": 0.0, "isotope": "61Ni", "quadrupole_coupling_size_MHz": 11.1, "highest_NQR_line_MHz": 5.55}, "Ga": {"Vzz_1e21_V_per_m2": 9.67, "asymmetry": 0.0, "Vzz_axis": "along c", "isotope": "69Ga", "quadrupole_coupling_size_MHz": 40.0, "highest_NQR_line_MHz": 20.0}}}, "structure": {"cell": {"a": 4.124, "c": 21.864}, "sites": [["Ca", "3a", 0, 0, 0], ["Ca", "3a", 0, 0, 0.1738], ["Ni", "3a", 0, 0, 0.42], ["Ga", "3a", 0, 0, 0.7536]], "relaxed_in": "r²SCAN+rVV10", "starting_structure": "a calculated one from the Alexandria database"}, "ground_state": {"method": "r²SCAN+rVV10", "program": "our DFT code", "energy_above_hull_meV_per_atom": 48, "magnetic_order": "none"}, "notes_on_the_results": {"notes": ["By Löwdin's projections, Ga's p orbital along the axis of Vzz holds 0.99 electrons, and the two across it 0.92 each on average. These counts move charge from anions to cations, so they compare only between sites with like neighbours, and to about 0.03 electron. In our tests an imbalance of under 0.2 electron followed the gradient poorly.", "At Ca1, Ca2 and Ni, a coarser mesh of k-points may change the gradient by up to a quarter, or by 0.04 × 10²¹ V/m² where it is small."]}, "run_times": {"this_property": ["Our DFT code, r²SCAN+rVV10 single point with electric field gradients, 2 runs (4 atoms): 19 s (4,000 k-points) and 42 s (10,800 k-points) on 16 vCPUs (AMD EPYC).", "Our DFT code, r²SCAN+rVV10 single point (4 atoms, 2,048 k-points): 81 s on 4 vCPUs (AMD EPYC).", "Together these used 22 vCPU-minutes."]}}